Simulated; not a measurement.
{"formula": "Li3CoFeO5", "space_group": "C2/m", "property": "magnetic ground state among collinear orders", "method": {"name": "r²SCAN+U (U = 2.3 eV on Co and 2.5 eV on Fe)", "program": "dft", "known_error": "On oxides and halides with a U in our tests, it told rightly whether a magnet has a net moment or is an antiferromagnet in 158 of 184, missed measured ordered moments by 0.3 μB on average, and gave an order to 10 of 11 that really have none. Its competing phases and elements may have used any of our builds. Put on one zero, their energies agreed within 0.13 meV per atom in nine of ten, but about one magnetic run in fifty ended in another state."}, "notes": ["The moments are spins alone, and a site's is that within a sphere whose radius is about 0.4 of its atom's shortest bond.", "A label such as O1 counts that element's sites, in the structure's order.", "In our tests on oxides, the gap in r²SCAN with a U missed measured ones by 0.5 eV on average, and was about as often too wide as too narrow."], "caution": "Some of these results are doubtful; see the notes after them.", "values": {"magnetic_order": "antiferromagnetic", "kind_of_order_is_decided_in_this_method": true, "net_moment_μB_per_formula_unit": 0.0, "site_moments_μB": {"Fe": [3.35, -3.35], "O1": [0.18, -0.18], "O3": [0.07, -0.07]}, "list_of_orders": [{"order": "the ground state's order (spins opposed in none of the Fe–Fe pairs at 2.85 Å, all at 4.88 Å, 1/4 at 4.98 Å, none at 5.73 Å and all at 5.76 Å)", "energy_meV_per_magnetic_atom": -1.1}, {"order": "spins opposed in none of the Fe–Fe pairs at 2.85 Å, none at 4.88 Å, all at 4.98 Å, all at 5.73 Å and all at 5.76 Å", "energy_meV_per_magnetic_atom": -0.8}, {"order": "parallel spins", "energy_meV_per_magnetic_atom": 0}, {"order": "spins opposed in none of the Fe–Fe pairs at 2.85 Å, none at 4.88 Å, half at 4.98 Å, none at 5.73 Å and none at 5.76 Å", "energy_meV_per_magnetic_atom": 0.0}, {"order": "spins opposed in all of the Fe–Fe pairs at 2.85 Å, none at 4.88 Å, all at 4.98 Å, none at 5.73 Å and all at 5.76 Å", "energy_meV_per_magnetic_atom": 35}]}, "structure": {"cell": {"a": 4.881, "b": 14.383, "c": 4.973, "beta": 108.49}, "sites": [["Li", "2a", 0, 0, 0], ["Li", "2d", 0, 0.5, 0.5], ["Li", "4g", 0, 0.2021, 0], ["Li", "4g", 0, 0.4049, 0], ["Co", "4h", 0, 0.299, 0.5], ["Fe", "4h", 0, 0.099, 0.5], ["O", "4i", 0.2301, 0, 0.743], ["O", "8j", 0.245, 0.107, 0.2828], ["O", "8j", 0.2444, 0.2029, 0.7225]], "relaxed_in": "r²SCAN+U (U = 2.3 eV on Co and 2.5 eV on Fe)", "starting_structure": "a guess, made by putting other elements into another crystal's structure, and relaxing or resizing it with learned potentials"}, "ground_state": {"method": "r²SCAN+U", "program": "dft", "energy_above_hull_meV_per_atom": 21}, "notes_on_the_results": {"notes": ["By their coarse meshes of k-points, the list's energies can be several meV off.", "Spins are parallel out to 2.85 Å, and opposed in all of the Fe–Fe pairs at 4.88 Å and in 1/4 at 4.98 Å. The spins form alternating (1 1 −2) layers, 2.4 Å apart.", "This is the lowest state found from 19 collinear starts. The list's distances and energies, per Fe, are from rougher runs with fewer k-points, on the structure relaxed from parallel spins. With the full k-points, and relaxed only where that promised a gain, this state lies 1.1 meV per Fe below parallel spins. Relaxing this order promised next to no gain, so its structure is the one to which the parallel start relaxed. The list leaves out further states, from +0.8 up.", "The electrons with a U may settle in several states, and this is the lowest that a search found in this cell. A run that starts from free atoms' orbitals, with high parallel spins, ends instead in a metal. Before DFT's relaxation, which may have begun from a structure that a learned potential had relaxed, that lies 109 meV per atom above the lowest state that a search of the orbitals finds."]}}